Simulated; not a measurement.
{"formula": "Ag2MgSiS4", "space_group": "I-4", "property": "self-trapping of a carrier as a small polaron", "of": {"carrier": "hole"}, "method": {"name": "r²SCAN supercell at one k-point, searched from several distortions in PBEsol, with the carrier's self-interaction avoided by taking its energy from an orbital of the distorted, neutral cell and its forces from a run with a twentieth of it", "program": "VASP 6.6.1, with our DFT code for the permittivities", "known_error": "In 34 cases in oxides and halides, of which only three were free holes, it agreed with measurement on whether a carrier traps itself."}, "notes": ["A starting distortion around a single atom was calculated for S and Ag, and for no other element.", "Only a few of the crystal's bonds and sites were distorted, so a trap elsewhere isn't ruled out.", "The remaining notes are on the crystal's structure and ground state.", "r²SCAN puts Cu's and Ag's filled d levels too high, so such a compound's gap is typically 0.6 to 1.1 eV too narrow, and can close."], "values": {"trapping_energy_eV": 0.0}, "structure": {"cell": {"a": 5.714, "c": 10.617}, "sites": [["Ag", "2a", 0, 0, 0], ["Ag", "2c", 0, 0.5, 0.25], ["Mg", "2b", 0, 0, 0.5], ["Si", "2d", 0, 0.5, 0.75], ["S", "8g", 0.2088, 0.276, 0.6348]], "relaxed_in": "r²SCAN", "starting_structure": "a calculated one from the Alexandria database"}, "ground_state": {"method": "r²SCAN", "program": "our DFT code", "energy_above_hull_meV_per_atom": 6, "magnetic_order": "none"}, "notes_on_the_results": {"notes": ["The supercell has 48 atoms, and its images lie 10.5 Å apart. In that cell, at one mean-value k-point, away from Γ, VASP relaxed five starting distortions with PBEsol, in which none bound the hole, and then the likeliest of them with r²SCAN. In r²SCAN, at that k-point, the undistorted cell's highest filled orbital is 52% on S and 47% on Ag, counting only what lies within spheres about the atoms.", "No self-trapped hole was found. From the likeliest starting structure it spread too far to count as localised in both functionals, even when the forces that it exerts on the atoms were artificially increased. So the trapping energy is given as 0. A large polaron, wider than the cell, isn't ruled out."]}, "run_times": {"this_property": ["Our DFT code, r²SCAN single point (8 atoms, 4×4×4 k-mesh): 7 s on 4 vCPUs (Intel Xeon).", "Our DFT code, r²SCAN DFPT Γ-point phonons, permittivity and Born charges with their ground state (8 atoms, 5×5×5 k-mesh, further k-points of its own for the field's response): 38 s on 16 vCPUs (Intel Xeon).", "pydefect, finite-size charge corrections, 3 runs: 3 s each on 4 vCPUs (AMD EPYC), summing to 9 s."]}}